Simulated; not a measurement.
{"formula": "Pd9PtCu2", "space_group": "P4/mmm", "property": "electric field gradients and quadrupole couplings", "method": {"name": "r²SCAN", "program": "dft", "known_error": "In our tests on 74 crystals, none a known magnet or with a U, 83 quadrupole couplings lay typically 10% from the measured ones, but small ones can be far off, and in four salts with nearly degenerate d orbitals Fe's Mössbauer splittings were mostly 1.6 to 3 times too large."}, "notes": ["Spin–orbit coupling is left out, which can move the gradients at and beside Pt. In our tests it moved some heavy elements' by next to nothing, and Bi's in Bi₂Se₃ by over half.", "The gradients are those of the magnetic state, whose order, uneven filling of the orbitals or slight distortion can give a site a gradient or an asymmetry that the structure's symmetry forbids."], "caution": "Some of these results are doubtful; see the notes after them.", "structure": {"cell": {"a": 3.865, "c": 11.599}, "sites": [["Pd", "1a", 0, 0, 0], ["Pd", "2e", 0, 0.5, 0.5], ["Pd", "2g", 0, 0, 0.3367], ["Pd", "4i", 0, 0.5, 0.1725], ["Pt", "1c", 0.5, 0.5, 0], ["Cu", "2h", 0.5, 0.5, 0.3363]], "relaxed_in": "r²SCAN", "starting_structure": "a calculated one from the Alexandria database"}, "values": {"sites": null}, "ground_state": {"method": "r²SCAN", "program": "dft", "energy_above_hull_meV_per_atom": 13, "magnetic_order": "ferromagnetic", "kind_of_order_is_decided_in_this_method": false}, "notes_on_the_results": {"notes": ["The gradients are for atoms at rest. Vzz is the tensor's principal value of largest size, in 10²¹ V/m², and η its asymmetry. A site's number counts its element's sites in the structure's order. None is given as a value, since a gradient at Pt didn't settle.", "The gradient at Pt didn't settle, since its Vzz of about −0.46 changes by 1.29 on a coarser mesh of k-points.", "Vzz at other sites: Pd1 −1.65, Pd2 +0.95, Pd3 +1.14, Pd4 +0.18, Cu +0.33. Vzz at Pd is unsure, since it changes much with the k-points.", "At another element's site that isn't called unsure, a coarser mesh of k-points may change the gradient by up to a quarter, or by 0.04 × 10²¹ V/m² where it is small.", "The remaining notes are on the crystal's structure and ground state.", "The magnetic order is undecided, since the lowest states are too close to rank with confidence. DFT often gives a metal weak moments that the real one lacks, so this one's may not be real.", "Spin–orbit coupling takes the ground state's largest spin moment from 0.40 to 0.25 μB."]}, "run_times": {"this_property": ["r²SCAN single point with electric field gradients, 2 runs (12 atoms, spin-polarised, 800 eV cutoff): 76 s (486 k-points) and 2.2 min (1,152 k-points) on 16 vCPUs (AMD EPYC)."]}}